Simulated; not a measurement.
{"formula": "Rb4Ca3Br10", "space_group": "I4/mmm", "property": "spin–orbit splittings at the band edges", "method": {"name": "r²SCAN with spin–orbit coupling", "program": "dft", "known_error": "In our tests on 11 semiconductors with no atom heavier than tellurium, r²SCAN's split-off energies were typically 5% under the measured ones (in Carrier and Wei, arXiv:cond-mat/0403409), while its gaps are usually too narrow, and its spin splittings have had only one test against measurement (Sakano et al., arXiv:1205.3005)."}, "notes": ["The bands, and so the gap, were made self-consistent with spin–orbit coupling, with no atom moved.", "The crystal has an inversion, which with time reversal keeps every level twofold, so no band's spins are split.", "Coordinates of k are in the reciprocal axes of the conventional cell.", "The remaining notes are on the crystal's structure and ground state.", "The gap of a halide in r²SCAN+rVV10 is typically 25 to 35% too narrow, by our tests."], "structure": {"cell": {"a": 5.613, "c": 39.38}, "sites": [["Rb", "4e", 0, 0, 0.3002], ["Rb", "4e", 0, 0, 0.431], ["Ca", "2a", 0, 0, 0], ["Ca", "4e", 0, 0, 0.1442], ["Br", "4c", 0, 0.5, 0], ["Br", "4e", 0, 0, 0.0715], ["Br", "4e", 0, 0, 0.2154], ["Br", "8g", 0, 0.5, 0.14]], "relaxed_in": "r²SCAN+rVV10", "starting_structure": "a calculated one from the Alexandria database"}, "values": {"r²SCAN_gap_without_the_coupling_eV": 4.88, "r²SCAN_gap_with_the_coupling_eV": 4.8, "valence_top_at": "zone-boundary point k = (0.5, 0.5, 0)", "conduction_bottom_at": "Γ", "valence_spin_splitting_meV": 0, "valence_spin_splitting_coefficient_α_eV_Å": 0, "conduction_spin_splitting_meV": 0, "conduction_spin_splitting_coefficient_α_eV_Å": 0}, "ground_state": {"method": "r²SCAN+rVV10", "program": "dft", "energy_above_hull_meV_per_atom": 36, "magnetic_order": "none"}, "notes_on_the_results": {"notes": ["Without the coupling, neither edge is a threefold level that lies clear of the other bands, so no split-off energy is given."]}, "run_times": {"this_property": ["r²SCAN single point, 2 runs (17 atoms): 14 s (25 k-points) and 34 s (81 k-points) on 4 vCPUs (Intel Xeon).", "r²SCAN single point with band energies (17 atoms, 25 k-points, bands at 30 k-points): 9 s on 16 vCPUs (Intel Xeon).", "r²SCAN single point with band energies (17 atoms, 25 k-points, bands at 12 k-points): 26 s on 4 vCPUs (Intel Xeon).", "r²SCAN+SOC single point with band energies (17 atoms, 25 k-points, with a search for the band edges over many further k-points): 20 s on 16 vCPUs (Intel Xeon).", "Together these used 13 vCPU-minutes."]}}